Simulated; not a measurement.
{"formula": "Rb3RhO3", "space_group": "Cmcm", "property": "band gap", "method": {"name": "HSE06, without phonons or spin–orbit coupling, but for the values that name the coupling", "program": "dft", "known_error": "In our tests on 13 compounds of Ru, Rh or Os without moments, to which it gave under 2.3 eV, HSE06's gap was always wider than the measured one, by 0.35 eV on average."}, "notes": ["If this gap lies between the filled and the empty d levels of Rh, excitations within that shell can absorb light far below it.", "HSE06's band edges were sought on its k-mesh, at points where the ground state's bands lie at or near their edges, and where its own levels pointed to a narrower gap. So a place that symmetry doesn't fix is usually taken from those bands, and is only rough.", "Coordinates of k are in the reciprocal axes of the conventional cell."], "structure": {"cell": {"a": 9.262, "b": 11.507, "c": 5.792}, "sites": [["Rb", "4c", 0, 0.1089, 0.25], ["Rb", "8g", 0.1965, 0.3851, 0.25], ["Rh", "4c", 0, 0.7056, 0.25], ["O", "4c", 0, 0.8659, 0.25], ["O", "8g", 0.175, 0.6307, 0.25]], "relaxed_in": "r²SCAN", "starting_structure": "a calculated one from the Alexandria database"}, "values": {"band_gap_eV": 2.55, "gap_type": "indirect", "valence_top_at": "Γ", "conduction_bottom_at": "near k = (0.5, 0.5, 0.43)", "least_direct_gap_eV": 2.62, "least_direct_gap_at": "zone-boundary point k = (0.5, 0.5, 0)", "band_gap_with_spin_orbit_eV": 2.53}, "ground_state": {"method": "r²SCAN", "program": "dft", "energy_above_hull_meV_per_atom": 0, "band_gap_eV": 1.11, "magnetic_order": "none"}, "notes_on_the_results": {"notes": ["The gap with spin–orbit coupling is HSE06's, less the 0.02 eV that the coupling takes from the gap in r²SCAN on this structure."]}, "run_times": {"this_property": ["HSE06 single point with band energies (14 atoms, 54 k-points, bands at 6 k-points): 15 s on 16 vCPUs (AMD EPYC).", "r²SCAN+SOC single point with band energies (14 atoms, 36 k-points, with a search for the band edges over many further k-points): 9 s on 16 vCPUs (AMD EPYC).", "Together these used 6.4 vCPU-minutes.", "Of these, the runs added for a study of the band edges with spin–orbit coupling (methods run: r²SCAN+SOC) used 2.4 vCPU-minutes.", "A calculation may also rest on runs that weren't added for it."]}}